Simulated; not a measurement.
{"title": "Ligand's substitution by a radical, on hydroxylated bixbyite In₂O₃(111), with 3.4 bridging OH per nm²: first InMe₃ binds at O–H and loses Me as CH₄; and in this step the radical OH replaces the grafted group's Me, which leaves as a radical", "sort": "ligand's substitution by a radical", "process": "Steps of this sort occur in a plasma's half-cycle of atomic layer deposition. These molecules and this surface are one of many combinations that were calculated for comparison, and need not be a working process.", "equation": "O–InMe₂* + OH → O–InMe(OH)* + Me", "notation": "A star marks what is bound to the surface. The atoms before a grafted atom count the surface's hydrogens that its ligands have taken, and it may be bonded to more. Me is methyl.", "surface": "hydroxylated bixbyite In₂O₃(111), with 3.4 bridging OH per nm², carrying the product of O–H* + InMe₃ → O–InMe₂* + CH₄. Its In atom is bonded to one O and one OH of the face's own", "molecules": ["InMe₃, trimethylindium (TMIn)", "OH, hydroxyl radical"], "series": [{"series": "on several surfaces: first InMe₃ binds at X–H and loses Me as CH₄; and in this step the radical OH replaces the grafted group's Me, which leaves as a radical", "what_changes": "the surface", "here": "hydroxylated bixbyite In₂O₃(111), with 3.4 bridging OH per nm²"}, {"series": "on hydroxylated bixbyite In₂O₃(111), with 3.4 bridging OH per nm²: first InMe₃ binds at O–H and loses Me as CH₄; and in this step the radical R replaces the grafted group's Me, which leaves as a radical", "what_changes": "the radical R", "here": "OH"}], "method": {"slab": "The slab was cut from the bulk crystal, with 3 trilayers, of which the lowest is held. Water was split on it, at places that were sought with the learned potential PET-MAD and ranked in r²SCAN+rVV10. Its back has the same ending, which is held too. The cell has r²SCAN+rVV10's own lattice constants. For this record DFT relaxed all but the 49 held atoms of the slab's 146 (In₄₉C₂H₁₇O₇₈), in a periodic cell of 14.32 by 14.32 Å at 120° (1.78 nm²) that is 27.5 Å high.", "dft": "Plane-wave PAW DFT in our DFT code, with a cutoff of 540 eV (around which the plane waves fade out), the Γ point alone, Gaussian smearing of 0.01 eV and a dipole correction. Each gas is one molecule in a box, at the same cutoff. Structures were converged on r²SCAN+rVV10's own forces, to 0.03 eV/Å unless a doubt says otherwise, by our optimiser, in which a learned potential only chooses the next point. Each energy is then a single point with a search for lower electronic states, magnetic ones included. The values in HSE06-D3(BJ), rev-vdW-DF2 and RPBE are such single points on r²SCAN+rVV10's structures, and not those methods' own minima or saddles. RPBE has no dispersion term, so can put a state that dispersion binds, as it does a large adsorbed molecule, far too high.", "search": "Paths were searched with the potential PET-MAD (PET-MAD-S 1.6, learned from r²SCAN without spin), with D3(BJ) added. From 2 choices of reacting atoms it relaxed 224 poses with the bonds half made, tried to climb from 34 of them to saddles, and drove the bonds from 52 other starts, and found 2 paths, repeats included. 2 of the lowest paths were then tried in DFT. The record gives one that runs downhill from the gas if there is one, and otherwise the lowest, preferring those without side reactions. Each saddle has a negative curvature in DFT, and was followed down on both sides. A lower path, or another reaction altogether, may exist. Any barrier between the gas and the path's start wasn't searched for in DFT.", "zero_point_terms": "They are harmonic, from the vibrations of 14 atoms at and around the reacting bonds, with all the others held. Each is for r²SCAN+rVV10's own states, and needn't suit a method whose value is between others.", "warnings": "The optimiser's points go through the program's interface for dynamics, which can warn of a trajectory's energy whenever the search jumps to an unrelated structure. A real change of electronic state at a given structure shows against its single point, and is then listed as a doubt."}, "known_errors": ["This sort of step hasn't been checked against measurements. Where 17 of our saddles' energies from the gas were set against experiments, mostly for small molecules on silicon and metals, r²SCAN+rVV10 was off by 0.38 eV on average (70% of their mean size), and too low in 16. On the same structures the error was 0.30 eV (55%) in rev-vdW-DF2, 0.28 eV (51%) in RPBE.", "In 97 random steps of this kind, searched with one potential, a second search with twice the tries found a path more than 0.1 eV lower, or one with no barrier, in 16, where barriers averaged 0.9 eV. Three slower ones hadn't ended, and neither search can find a mechanism that wasn't among its routes.", "On our structures, mostly of non-metals, VASP's single points repeated 133 of r²SCAN+rVV10's barriers to 0.008 eV on average (1% of their mean size), and 159 reaction energies to 0.012 eV (1%). A finer k-mesh moved such values by under 0.01 eV on average (under 1%), and by 0.17 eV at most.", "Energies are electronic ones, extrapolated to no smearing, with no zero-point, thermal or entropy terms and no spin–orbit coupling. They hold for this slab and coverage, and the slab's size wasn't varied for this case."], "doubts": ["Some of these results are doubtful; see the notes after them."], "reacting_bonds": {"site_and_mechanism": "at the grafted In", "bonds_to_form": ["In138–O147"], "bonds_to_break": ["In138–C139"]}, "outcome": "One saddle was found on the path. The path's largest rise is from the path's end to the products apart.", "values": [{"quantity": "barrier", "definition": "The energy of the saddle less that of the path's start.", "eV": {"r²SCAN+rVV10": 0.12, "HSE06-D3(BJ)": 0.13, "rev-vdW-DF2": 0.06, "RPBE": 0.08}, "agreement": "The slab's 3 methods with dispersion span 0.07 eV, or 58% of r²SCAN+rVV10's value.", "zero_point_term_to_add_eV": {"r²SCAN+rVV10": 0.0}}, {"quantity": "saddle's energy from the gas", "definition": "The energy of the saddle less that of the reactants apart. It's negative where the saddle lies below the gas's level.", "eV": {"r²SCAN+rVV10": -1.22, "HSE06-D3(BJ)": -0.88, "rev-vdW-DF2": -1.42, "RPBE": -1.02}, "agreement": "The slab's 3 methods with dispersion agree on the sign, and span 0.54 eV, or 44% of r²SCAN+rVV10's value. RPBE, without dispersion, has the same sign as r²SCAN+rVV10.", "zero_point_term_to_add_eV": {"r²SCAN+rVV10": 0.05}}, {"quantity": "reverse barrier", "definition": "The energy of the saddle less that of the path's end.", "eV": {"r²SCAN+rVV10": 0.32, "HSE06-D3(BJ)": 0.29, "rev-vdW-DF2": 0.13, "RPBE": 0.15}, "agreement": "The slab's 3 methods with dispersion span 0.19 eV, or 59% of r²SCAN+rVV10's value.", "zero_point_term_to_add_eV": {"r²SCAN+rVV10": 0.04}}, {"quantity": "largest rise", "definition": "Each method's own largest rise from one state to a later one, between the reactants and the products, among the states that it calculated. In r²SCAN+rVV10 it's from the path's end to the products apart.", "eV": {"r²SCAN+rVV10": 0.21, "HSE06-D3(BJ)": 0.19, "rev-vdW-DF2": 0.19, "RPBE": 0.08}, "agreement": "The slab's 3 methods with dispersion span 0.02 eV, or 10% of r²SCAN+rVV10's value.", "zero_point_term_to_add_eV": {"r²SCAN+rVV10": -0.07}}, {"quantity": "adsorption energy, with the surface already a radical", "definition": "The energy of the path's start less that of the reactants apart. In that state the surface already has unpaired spins, so the gas isn't merely adsorbed. Only places near the reacting sites were searched.", "eV": {"r²SCAN+rVV10": -1.34, "HSE06-D3(BJ)": -1.01, "rev-vdW-DF2": -1.48, "RPBE": -1.1}, "agreement": "The slab's 3 methods with dispersion agree on the sign, and span 0.47 eV, or 35% of r²SCAN+rVV10's value. RPBE, without dispersion, has the same sign as r²SCAN+rVV10.", "zero_point_term_to_add_eV": {"r²SCAN+rVV10": 0.05}}, {"quantity": "reaction energy", "definition": "The energy of the products apart less that of the reactants apart. It's negative where the step releases energy. The surface after was relaxed from this path's end, and may not be in its lowest form.", "eV": {"r²SCAN+rVV10": -1.33, "HSE06-D3(BJ)": -0.99, "rev-vdW-DF2": -1.36, "RPBE": -1.28}, "agreement": "The slab's 3 methods with dispersion agree on the sign, and span 0.37 eV, or 28% of r²SCAN+rVV10's value. RPBE, without dispersion, has the same sign as r²SCAN+rVV10.", "zero_point_term_to_add_eV": {"r²SCAN+rVV10": -0.06}}, {"quantity": "reaction energy to the lowest product found", "definition": "The same equation's energy, to the lowest product of a separate search over sites and conformers, which a learned potential proposed and DFT relaxed. No path to that product was calculated. This case's series take this value. Its route or site, before it relaxed: at the grafted In. In it In138 is bonded to O147, O128, C143 and O130; O147 is bonded to H148 and In138.", "eV": {"r²SCAN+rVV10": -1.57, "HSE06-D3(BJ)": -1.37, "rev-vdW-DF2": -1.56, "RPBE": -1.53}, "agreement": "The slab's 3 methods with dispersion agree on the sign, and span 0.20 eV, or 13% of r²SCAN+rVV10's value. RPBE, without dispersion, has the same sign as r²SCAN+rVV10."}, {"quantity": "reaction energy before anything leaves", "definition": "The energy of the path's end less that of the reactants apart.", "eV": {"r²SCAN+rVV10": -1.54, "HSE06-D3(BJ)": -1.17, "rev-vdW-DF2": -1.55, "RPBE": -1.17}, "agreement": "The slab's 3 methods with dispersion agree on the sign, and span 0.38 eV, or 25% of r²SCAN+rVV10's value. RPBE, without dispersion, has the same sign as r²SCAN+rVV10.", "zero_point_term_to_add_eV": {"r²SCAN+rVV10": 0.01}}, {"quantity": "desorption energy of what leaves", "definition": "The energy of the products apart less that of the path's end. It includes the surface's relaxation afterwards, and no barrier to it was searched for.", "eV": {"r²SCAN+rVV10": 0.21, "HSE06-D3(BJ)": 0.19, "rev-vdW-DF2": 0.19, "RPBE": -0.11}, "agreement": "The slab's 3 methods with dispersion agree on the sign, and span 0.02 eV, or 10% of r²SCAN+rVV10's value. RPBE, without dispersion, has the opposite sign to r²SCAN+rVV10.", "zero_point_term_to_add_eV": {"r²SCAN+rVV10": -0.07}}], "rate_constants": {"about": "log₁₀ of rates in s⁻¹ over one saddle at one site, by harmonic transition-state theory. Each takes its method's energies, and r²SCAN+rVV10's quantum vibrations of the atoms that the zero-point terms cover, with those under 50 cm⁻¹ raised to that. The spread is that of the methods with dispersion. It isn't the whole error, since tunnelling, other paths, anharmonic motion and the other atoms' entropy are left out. None is given where a barrier is too low for the theory, or from a molecule that the method binds by under 3kT. They haven't been checked against measurements, and aren't rates of growth or etching.", "tables": [{"of": "From the path's start over the saddle. The molecule can desorb instead, so this doesn't rank gases by how readily they react.", "rates": [{"celsius": 100, "log10_per_second": {"r²SCAN+rVV10": 11.1, "HSE06-D3(BJ)": 10.9, "rev-vdW-DF2": 11.8, "RPBE": 11.6}, "spread_in_decades": 0.9}, {"celsius": 200, "log10_per_second": {"r²SCAN+rVV10": 11.4, "HSE06-D3(BJ)": 11.3, "rev-vdW-DF2": 12.0, "RPBE": 11.9}, "spread_in_decades": 0.7}, {"celsius": 300, "log10_per_second": {"r²SCAN+rVV10": 11.6, "HSE06-D3(BJ)": 11.5, "rev-vdW-DF2": 12.2, "RPBE": 12.0}, "spread_in_decades": 0.7}, {"celsius": 400, "log10_per_second": {"r²SCAN+rVV10": 11.8, "HSE06-D3(BJ)": 11.7, "rev-vdW-DF2": 12.2, "RPBE": 12.1}, "spread_in_decades": 0.5}]}, {"of": "Backwards from the path's end over the saddle. The molecule can desorb instead, so this doesn't rank gases by how readily they react.", "rates": [{"celsius": 100, "log10_per_second": {"r²SCAN+rVV10": 7.0, "HSE06-D3(BJ)": 7.4, "rev-vdW-DF2": 9.6, "RPBE": null}, "spread_in_decades": 2.6}, {"celsius": 200, "log10_per_second": {"r²SCAN+rVV10": 8.0, "HSE06-D3(BJ)": null, "rev-vdW-DF2": null, "RPBE": null}}]}]}, "states": {"about": "All of these are r²SCAN+rVV10's, unless a key names another method. An atom's number is its place in the cell, and a bonded neighbour is any atom within about 1.3 times the sum of the covalent radii, which at a saddle can be a mere contact. Energies count from the surface before the step, with any arriving gas far away. An imaginary wavenumber is from DFT's curvature along a direction that the optimiser's model gave, so its size is a lower limit. Stiff vibrations are the harmonic ones above 1300 cm⁻¹, of the atoms around the reacting bonds alone. Atoms' moments are Hirshfeld's. A slab's gap and edges are those of the whole thin slab at its k-points, surface states and underside included, so they aren't the material's own. Where a molecule has no bound empty level, its LUMO is a state of its box. The dipole is the whole cell's, and is positive where its positive end is on top.", "in_order": [{"state": "the surface before the step", "is": "a minimum", "lengths_Å": {"In138–C139": 2.17}, "bonded_neighbours_Å": {"In138": "C143 2.14, C139 2.17, O128 2.15, O130 2.20", "C139": "H141 1.09, H140 1.09, H142 1.09, In138 2.17"}, "bader_charges_e": {"In138": 1.44, "C139": -0.38}, "gap_eV": {"r²SCAN+rVV10": 1.73, "HSE06-D3(BJ)": 2.67}, "band_edges_from_the_vacuum_eV": {"r²SCAN+rVV10": {"highest_filled": -5.96, "lowest_empty": -4.22}, "HSE06-D3(BJ)": {"highest_filled": -6.6, "lowest_empty": -3.93}}, "dipole_e_Å": -0.22}, {"state": "the arriving gas", "is": "a molecule of HO", "stiff_vibrations_per_cm": [3717], "bonded_neighbours_Å": {"O147": "H148 0.97"}, "bader_charges_e": {"O147": -0.56}, "moments_muB": {"molecule": 1.0, "O147": 0.96}, "homo_lumo_gap_eV": {"r²SCAN+rVV10": 2.34, "HSE06-D3(BJ)": 4.1}}, {"state": "the path's start", "is": "a minimum", "energy_eV": -1.34, "lengths_Å": {"In138–O147": 2.06, "In138–C139": 2.16}, "bonded_neighbours_Å": {"In138": "O128 2.02, O147 2.06, C139 2.16, C143 2.44", "C139": "H141 1.09, H140 1.09, H142 1.09, In138 2.16", "O147": "H148 0.96, In138 2.06"}, "bader_charges_e": {"In138": 1.54, "C139": -0.34, "O147": -1.23, "sum over the atoms from the gas": -0.68}, "moments_muB": {"cell": 1.0, "C143": 0.56, "In138": 0.11}, "gap_eV": {"r²SCAN+rVV10": 0.83, "HSE06-D3(BJ)": 1.63}, "dipole_e_Å": 0.46, "other_bonds_since_the_reactants": "In109–O130 formed, and O130–In138 parted"}, {"state": "the saddle", "is": "a saddle", "energy_eV": -1.22, "lengths_Å": {"In138–O147": 2.05, "In138–C139": 2.32}, "angles_deg": {"C139–In138–O147": 110}, "imaginary_wavenumber_per_cm": 83, "bonded_neighbours_Å": {"In138": "O128 2.03, O147 2.05, C143 2.20, C139 2.32", "C139": "H140 1.08, H141 1.08, H142 1.09, In138 2.32", "O147": "H148 0.96, In138 2.05"}, "bader_charges_e": {"In138": 1.52, "C139": -0.26, "O147": -1.22}, "moments_muB": {"cell": 1.0, "C139": 0.43, "C143": 0.26}, "gap_eV": {"r²SCAN+rVV10": 0.37, "HSE06-D3(BJ)": 1.15}, "dipole_e_Å": 0.51, "other_bonds_since_the_reactants": "In109–O130 formed, and O130–In138 parted"}, {"state": "the path's end", "is": "a minimum", "energy_eV": -1.54, "lengths_Å": {"In138–O147": 2.06, "In138–C139": 2.9}, "bonded_neighbours_Å": {"In138": "O147 2.06, O128 2.15, O125 2.26, C143 2.15", "C139": "H142 1.08, H140 1.08, H141 1.08", "O147": "H148 0.96, In138 2.06"}, "bader_charges_e": {"In138": 1.61, "C139": -0.13, "O147": -1.24}, "moments_muB": {"cell": 1.0, "C139": 0.72}, "gap_eV": {"r²SCAN+rVV10": 1.74, "HSE06-D3(BJ)": 2.68}, "dipole_e_Å": 0.02, "other_bonds_since_the_reactants": "In109–O130 and O125–In138 formed, and O130–In138 parted"}, {"state": "the surface after the step", "is": "a minimum", "lengths_Å": {"In138–O147": 2.06}, "stiff_vibrations_per_cm": [1445, 1453, 3053, 3148, 3156, 3832, 3858], "bonded_neighbours_Å": {"In138": "O147 2.06, O128 2.17, O125 2.19, C143 2.14", "O147": "H148 0.96, In138 2.06"}, "bader_charges_e": {"In138": 1.62, "O147": -1.25}, "gap_eV": {"r²SCAN+rVV10": 1.73, "HSE06-D3(BJ)": 2.7}, "band_edges_from_the_vacuum_eV": {"r²SCAN+rVV10": {"highest_filled": -5.77, "lowest_empty": -4.04}, "HSE06-D3(BJ)": {"highest_filled": -6.45, "lowest_empty": -3.74}}, "dipole_e_Å": -0.01, "other_bonds_since_the_reactants": "In109–O130 and O125–In138 formed, and O130–In138 parted"}, {"state": "the leaving gas", "is": "a molecule of CH₃", "stiff_vibrations_per_cm": [1402, 1403, 3115, 3295, 3295], "bonded_neighbours_Å": {"C139": "H142 1.08, H140 1.08, H141 1.08"}, "bader_charges_e": {"C139": -0.1}, "moments_muB": {"molecule": 1.0, "C139": 0.82}, "homo_lumo_gap_eV": {"r²SCAN+rVV10": 3.84, "HSE06-D3(BJ)": 4.4}}]}, "structures": {"about": "Positions in Å of the reacting groups and the atoms that hold them, with the vacuum along +z. The slab is periodic in its plane, so two bonded atoms may be printed a cell apart. The minima and saddles are r²SCAN+rVV10's.", "the path's start": "O125 -7.42 8.31 15.07; O128 -8.88 11.45 15.37; In138 -8.85 11.45 17.39; C139 -10.44 11.87 18.78; H140 -10.08 11.75 19.80; H141 -11.26 11.19 18.58; H142 -10.75 12.91 18.61; C143 -8.66 9.05 17.76; O147 -6.97 12.26 17.60; H148 -6.69 12.43 18.50", "the saddle": "O125 -7.42 8.32 15.08; O128 -8.85 11.43 15.35; In138 -8.60 11.02 17.32; C139 -10.39 11.87 18.53; H140 -10.20 11.67 19.57; H141 -11.22 11.33 18.08; H142 -10.29 12.91 18.22; C143 -8.86 8.91 17.90; O147 -6.94 12.19 17.62; H148 -6.62 12.24 18.52", "the path's end": "O125 -7.44 8.44 15.22; O128 -8.77 11.21 15.39; In138 -8.26 9.75 16.88; C139 -9.66 11.85 18.31; H140 -9.32 11.58 19.30; H141 -10.58 11.44 17.93; H142 -9.19 12.67 17.79; C143 -9.55 8.47 18.01; O147 -6.50 10.59 17.55; H148 -6.19 10.29 18.41"}, "notes_on_the_results": {"doubts": ["In the path's start the surface's own atoms have moments of 1.0 μB in all, where they had almost none. So an electron has already passed, or a bond has opened, and any value that counts from that state isn't from the unreacted gas.", "By the surface after the step, In109–O130 formed too. The equation doesn't show that, and the energies include it.", "Another proposed path, which might be lower, came to nothing in DFT. It reacted in another way first.", "One of the potential's lowest adsorbed complexes reacted as DFT relaxed it, by this step or another, so there may be a way with no barrier, or a deeper well before the saddle."]}, "run_times": ["search for the lowest product with the learned potential PET-MAD and D3(BJ), 2 runs (148 to 151 atoms): 723 to 734 s each on 16 vCPUs (AMD EPYC).", "first guesses at the step's saddles with the learned potential PET-MAD and D3(BJ) (151 atoms): 500 s on 16 vCPUs (AMD EPYC).", "relaxations with a learned potential, and not DFT (146 atoms): 37 s on one shared H100.", "checks of the proposed structures with the learned potential PET-MAD and D3(BJ) (151 atoms): 56 s on 8 vCPUs (AMD EPYC).", "r²SCAN+rVV10 relaxation in our DFT code, with the learned potential PET-MAD choosing the steps, 13 runs (138 to 148 atoms): 46 to 1,971 s each on 16 vCPUs (AMD EPYC, Intel Xeon).", "r²SCAN+rVV10 single point in our DFT code, with a search for lower electronic states, 16 runs (138 to 148 atoms): 71 to 619 s each on 16 vCPUs (AMD EPYC, Intel Xeon).", "r²SCAN+rVV10 relaxation of a molecule in our DFT code, with the learned potential PET-MAD choosing the steps, 3 runs (2 to 13 atoms): 21 to 102 s each on 8 vCPUs (AMD EPYC, Intel Xeon).", "r²SCAN+rVV10 single point of a molecule in our DFT code, with a search for lower electronic states, 3 runs (2 to 13 atoms): 20 to 56 s each on 8 vCPUs (AMD EPYC, AMD EPYC 9755).", "search for the step's paths with the learned potential PET-MAD and D3(BJ) (148 atoms): 9,207 s on 16 vCPUs (Intel Xeon).", "r²SCAN+rVV10 search for saddles and their ends in our DFT code, with the learned potential PET-MAD choosing the steps (148 atoms): 9,576 s on 16 vCPUs (AMD EPYC).", "rev-vdW-DF2 single point in our DFT code, with a search for lower electronic states, 2 runs (144 to 146 atoms): 97 to 189 s each on 16 vCPUs (AMD EPYC, Intel Xeon).", "RPBE single point in our DFT code, with a search for lower electronic states, 2 runs (144 to 146 atoms): 64 to 75 s each on 16 vCPUs (AMD EPYC).", "HSE06-D3(BJ) single point in our DFT code, with a search for lower electronic states (144 atoms): 18 s on one H100.", "ωB97M-V single point in our DFT code, with a search for lower electronic states (144 atoms): 40 s on one H100.", "rev-vdW-DF2 single point of a molecule in our DFT code, with a search for lower electronic states, 2 runs (2 to 4 atoms): 20 to 23 s each on 8 vCPUs (AMD EPYC, AMD EPYC 9755).", "RPBE single point of a molecule in our DFT code, with a search for lower electronic states, 2 runs (2 to 4 atoms): 9 to 17 s each on 8 vCPUs (AMD EPYC, Intel Xeon).", "HSE06-D3(BJ) single point of a molecule in our DFT code, with a search for lower electronic states, 2 runs (2 to 4 atoms): 11 to 21 s each on 8 vCPUs (AMD EPYC, AMD EPYC 9755).", "HSE06-D3(BJ) single point in our DFT code, with a search for lower electronic states (146 atoms): 19 s on one H200.", "rev-vdW-DF2 single points on 4 structures in our DFT code, with a search for lower electronic states (148 atoms): 440 s on 16 vCPUs (AMD EPYC).", "RPBE single points on 4 structures in our DFT code, with a search for lower electronic states (148 atoms): 1,201 s on 16 vCPUs (Intel Xeon).", "HSE06-D3(BJ) single points on 4 structures in our DFT code, with a search for lower electronic states (148 atoms): 72 s on one H100.", "r²SCAN+rVV10 force constants by finite differences in our DFT code, 5 runs (144 to 148 atoms): 974 to 7,321 s each on 16 vCPUs (AMD EPYC, Intel Xeon).", "r²SCAN+rVV10 force constants by finite differences in our DFT code, 2 runs (2 to 4 atoms): 64 to 218 s each on 8 vCPUs (AMD EPYC, Intel Xeon)."]}